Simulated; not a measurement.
{"formula": "ZrCuIn2", "space_group": "P4/mmm", "property": "relaxed structure and formation energy", "method": {"name": "r²SCAN", "program": "dft", "known_error": "On alloys and other crystals with few anions or none in our tests, it missed measured formation enthalpies by 0.05 eV per atom and volumes by 1.5% on average. Its competing phases and elements may have used any of our builds. Put on one zero, their energies agreed within 0.13 meV per atom in nine of ten, but about one magnetic run in fifty ended in another state."}, "notes": ["A learned potential took the relaxation's first steps, and DFT finished it. No distortion of lower symmetry was looked for, except any that an order of spins or orbitals brings, so the crystal may be unstable against one.", "The hull is built from a list of measured and predicted phases of these elements, in the same method. Most of those were relaxed by a learned potential and then loosely by DFT, which in a few left the potential's cell as it was.", "In our tests the cohesive energies of 22 transition metals missed by 0.4 eV per atom on average, and a compound carries its elements' errors in proportion.", "The states at the Fermi level are averaged over about 0.1 eV.", "The formation energy is relative to ω-Zr (lower in r²SCAN than its usual form), fcc Cu and tetragonal In.", "Our list of phases has no other structure of this formula, so none was compared."], "values": {"formation_energy_eV_per_atom": -0.277, "energy_above_hull_meV_per_atom": 40, "cohesive_energy_eV_per_atom": 3.87, "band_gap_eV": 0.0, "states_at_fermi_level_per_eV_per_atom": 0.34, "unenhanced_sommerfeld_coefficient_mJ_per_K2_per_mol_of_atoms": 0.81, "density_g_per_cm3": 8.23, "volume_Å3_per_atom": 19.38, "magnetic_order": "none", "dimensions_of_bonding": 3, "is_polar": false, "nearest_neighbours_Å": {"Cu–In": 3.0, "Zr–In": 3.0}, "neighbours": {"Zr": "8 In at 3.00 Å and 4 Cu at 3.04 Å [cuboctahedron]", "Cu": "8 In at 3.00 Å and 4 Zr at 3.04 Å [cuboctahedron]", "In": "4 Zr at 3.00 Å, 4 Cu at 3.00 Å and 4 In at 3.04 Å [cuboctahedron]"}, "lowest_mixture_of_other_formulas": [{"formula": "Zr2CuIn5", "space_group": "P4_2/mnm", "share_of_atoms": 0.667, "formation_energy_eV_per_atom": -0.335, "structure_is_by_analogy": true}, {"formula": "Cu2ZrIn", "space_group": "Fm-3m", "share_of_atoms": 0.333, "formation_energy_eV_per_atom": -0.281, "structure_is_from": "the Materials Project"}], "energy_above_that_mixture_meV_per_atom": 40}, "structure": {"cell": {"a": 4.299, "c": 4.196}, "sites": [["Zr", "1a", 0, 0, 0], ["Cu", "1c", 0.5, 0.5, 0], ["In", "2e", 0, 0.5, 0.5]], "relaxed_in": "r²SCAN", "before_relaxation": {"source": "a calculated one from the Alexandria database", "space_group": "P4/mmm", "cell": {"a": 4.337, "c": 4.226}, "sites": [["Zr", "1a", 0, 0, 0], ["Cu", "1c", 0.5, 0.5, 0], ["In", "2e", 0, 0.5, 0.5]]}}, "notes_on_the_results": {"notes": ["The relaxed crystal is itself among the listed phases, one from Alexandria.", "No lower state came from starting with parallel or opposed spins."]}, "run_times": {"relaxation_and_ground_state": ["The learned potential PET-MAD, first guess at the structure, which DFT may not use (4 atoms): 13 s on 4 vCPUs (AMD EPYC).", "r²SCAN single point, 9 runs: from 5 s (4 atoms, 108 k-points, spin-polarised) to 21 s (8 atoms, 192 k-points, spin-polarised, light settings) on 4 vCPUs (AMD EPYC), summing to 89 s.", "r²SCAN relaxation (4 atoms, 490 k-points, 5 steps): 10 s on 4 vCPUs (AMD EPYC).", "r²SCAN relaxation (4 atoms, 2,662 k-points, 4 steps): 12 s on 16 vCPUs (AMD EPYC).", "r²SCAN single point with band energies (4 atoms, 588 k-points, bands at 250 k-points): 11 s on 4 vCPUs (AMD EPYC).", "Together these used 11 vCPU-minutes."]}}